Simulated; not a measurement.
{"formula": "BaAg2S2", "space_group": "P-3m1", "property": "point defect", "of": {"defect": "interstitial S"}, "method": {"name": "HSE06 supercell at one k-point, with the atoms held where r²SCAN left them after a search in PBEsol, and corrected for its size", "program": "VASP 6.6.1, with our DFT code for the band gap and the permittivities, and pydefect 0.10.1 for the correction"}, "notes": ["Charges from +2 to −2 were calculated, in a supercell of 50 atoms whose images lie 10.5 Å apart. There, at one mean-value k-point, away from Γ, VASP relaxed 19 defect structures with PBEsol, and then, with r²SCAN, the best at each charge that the defect held. A relaxation stops, often at its first step in the second functional, once it is predicted to gain under 4 meV more in the first or 8 meV in the second, and that gain is counted. One that runs out of steps may have up to 50 meV left. The size correction (after Kumagai and Oba) uses a static permittivity of 13.4 to 15.9 by axis.", "Each charge's spin was chosen at a k-point that splits degenerate levels, and in PBEsol unless another came close there, so a higher one may be the true one. Only its likeliest places were calculated, so a lower one may have been missed. Only the nearest neighbours are listed, so longer bonds may be left out.", "The remaining notes are on the crystal's structure and ground state.", "A real form can lie above another if it is made at high pressure or temperature. DFT can also misrank two forms, as r²SCAN puts rutile above anatase, and hcp Co above bcc.", "r²SCAN puts Cu's and Ag's filled d levels too high, so such a compound's gap is typically 0.6 to 1.1 eV too narrow, and can close."], "caution": "Some of these results are doubtful; see the notes after them.", "values": {"host_band_gap_eV": 1.97, "stable_charges": [1, 0, -2], "transition_levels": [{"charges": "+1/0", "above_valence_band_eV": 0.21, "below_conduction_band_eV": 1.75}, {"charges": "0/-2", "above_valence_band_eV": 1.81, "below_conduction_band_eV": 0.15}]}, "structure": {"cell": {"a": 4.385, "c": 7.241}, "sites": [["Ag", "2d", "1/3", "2/3", 0.3764], ["Ba", "1a", 0, 0, 0], ["S", "2d", "1/3", "2/3", 0.7441]], "relaxed_in": "r²SCAN", "starting_structure": "a measured one from the Crystallography Open Database"}, "ground_state": {"method": "r²SCAN", "program": "our DFT code", "energy_above_hull_meV_per_atom": 26, "magnetic_order": "none"}, "notes_on_the_results": {"notes": ["VASP then ran HSE06 on five of the defect's structures and on the perfect cell, with the atoms held. Those are the states that were stable in r²SCAN or might become so, and the hybrid hasn't tested any other charge. The valence-band top is the perfect cell's highest level, moved by r²SCAN's step from its k-point to the true top, and the gap of 2.0 eV is HSE06's by our DFT code.", "As the Fermi level rises through the gap, the defect's charge goes from +1 to 0, then −2. (+1/0) lies 0.21 eV above the valence-band top and 1.75 eV below the conduction-band bottom. (0/−2) lies 1.81 eV above the valence-band top and 0.15 eV below the conduction-band bottom. It takes more than one electron at once (negative U), and there the charge −1 lies 0.41 eV higher.", "Counting from the valence-band top, the study from r²SCAN's energies, in the same gap, has (+1/0) at 0.47 eV; (0/−2) at 1.73 eV.", "At a charge of −2, it has 6 Ag at 2.69 to 2.73 Å and 2 Ba at 3.33 Å. At a charge of 0, it has 1 S at 2.05 Å. At a charge of +1, with one unpaired electron and 51% of the atoms' spin on two S, it has 1 S at 2.04 Å.", "At a charge of +1, HSE06 leaves a force of 0.8 eV/Å, net of any in the perfect cell, on an atom, so that state might gain up to some tenths of an eV by relaxing.", "That near the conduction-band bottom, and at so high a charge, (0/−2) may not lie in the gap at all, given the error of the correction for the cell's size. Not every starting structure settled in the search for a distortion that traps a hole at a charge of −2, so a lower state at a charge of −1 may have been missed.", "The remaining notes are on the crystal's structure and ground state.", "The crystal lies 26 meV per atom above another structure of this formula, one from our own calculations in space group R-3."], "on_the_method": {"known_error": "This sort of defect wasn't checked systematically, but donors' levels deeper than 0.1 eV were 0.3 eV from measured ones on average, and anion vacancies' 0.5 eV."}}, "run_times": {"this_property": ["Our DFT code, r²SCAN single point (5 atoms, 108 k-points): 7 s on 4 vCPUs (Intel Xeon).", "Our DFT code, HSE06 single point (5 atoms, 144 k-points): 25 s on 16 vCPUs (Intel Xeon).", "Our DFT code, r²SCAN single point with band energies (5 atoms, 196 k-points, bands at 4 k-points): 9 s on 4 vCPUs (Intel Xeon).", "Our DFT code, r²SCAN DFPT Γ-point phonons, permittivity and Born charges with their ground state (5 atoms, 240 k-points, further k-points of its own for the field's response): 23 s on 16 vCPUs (AMD EPYC).", "pydefect, finite-size charge corrections, 28 runs: 2 to 8 s each on 4 vCPUs, summing to 78 s.", "Its runs, timed or not, include those on the perfect crystal, and the semilocal search for the defect's structures."]}}